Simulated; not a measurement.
{"material": "amorphous Sc₀.₇Hf₀.₃O₁.₆₅ on monolayer WS₂", "family": "amorphous insulators on monolayer channels", "design": {"channel": "WS2", "host": "Sc", "guest": "Hf", "share": 0.3, "nitrogen": 0}, "what": "one periodic stack of partly crystallised Sc₀.₇Hf₀.₃O₁.₆₅ and monolayer WS₂, with two interfaces", "formula": "Hf13Sc30W12H8O75S24", "method": "A stack is periodic, with one perfect trigonal prismatic sheet of 12 formula units between the two faces of a film of the insulator. The film was melted and quenched alone by the learned potential PET-MAD, with every mass set to 25 u, and four hydrogens on each face, which extra anions balance (two H₂O in an oxide). Restraints kept it within 21 Å, the anions apart, and each hydrogen on an anion near its face. That potential, with D3's dispersion, laid the sheet on the film and set the stack's height. Then r²SCAN+rVV10 relaxed its atoms for up to about eight steps at Γ, and r²SCAN at one other k-point lined up the sheet and the film's middle by the potentials at their atoms. The insulator's edges are medians over 6 cells of the glass alone, which PET-MAD quenched and r²SCAN relaxed. They are from PBE0 with 1/ε∞ of exact exchange, in one snapshot of PET-MAD's zero-point and 300 K vibrations. The sheet is cut from the 2H crystal, as r²SCAN+rVV10 relaxes that. Its edges are the free sheet's in HSE06, each moved as spin–orbit coupling moves r²SCAN's. The code is our DFT code, but for the crystal, the spin–orbit shifts and the glass's ε∞, which are VASP's.", "check_against_measurements": {"summary": "This method failed its check, against 20 barriers for holes by photoemission on MoS₂ and WS₂ of one or more layers. A change of insulator was 1.31 eV off (root mean square), where 0.5 was allowed and predicting no change gives 1.28. The values were 1.0 eV off, and the worst, one each of TiO₂ and ZnO, 2.5 eV. Three changes of channel on silica were 0.95 eV off, against 0.57. Six conduction edges by internal photoemission were from 0.4 eV too low to 1.4 eV too high. These figures are from before hydrogen was tethered to the anions in the melt. The channel's gap, which the barrier for electrons subtracts, is unchecked, as are the density, the permittivity and the bonds.", "properties": {}}, "caveats": ["The barriers rest on the dipoles of the film's faces, which the potential and the assumed amount of hydrogen set, and the standard errors leave that out. The potential feels no long-range field, and nothing keeps a film unpolarised. So a stack's barriers are for the film's middle, between faces whose own can differ by 2 eV. An insulator that is grown on a sheet may meet it quite differently, and its screening of the sheet's gap isn't included.", "A stack has a gap if r²SCAN gives it over 0.3 eV at its one k-point. The others are averaged in, and the mean is unsound if they are the majority.", "By our own rule, a cell is partly crystallised if its cations' strongest Bragg peak is over half a perfect crystal's. Glassy ones have 0.15 to 0.4 of it, and some lie between.", "The hybrid's gaps of these glasses can miss those of real films by about 2 eV either way. Silica's is 9.9 eV against a measured 8.9 (Afanas'ev and Stesmans, 2000).", "The quick quench leaves defects in some films, such as molecules of water, or silicon with under four anions."], "this_stack": {"electron_barrier_ev": 2.025, "hole_barrier_ev": 1.854, "r2scan_gap_at_one_k_point_ev": 2.41}, "mean_of_all_stacks": {"electron_barrier_ev": 2.224, "hole_barrier_ev": 1.654, "percent_with_a_gap": 100.0}, "partly_crystallised": true, "strongest_bragg_peak_of_the_cations": 0.637, "closest_pair_across_without_hydrogen": {"atoms": "S–O", "angstrom": 2.78}, "hydrogens_on_no_anion": 0, "oxygens_with_two_or_more_hydrogens": 0, "quench_ps": 13.8, "structure_from_learned_potential": {"lattice_angstrom": [[10.97, 0.0, 0.0], [-5.485, 9.5, 0.0], [0.0, 0.0, 23.967]], "sites_fractional": [["W", 0.1617, 0.6805, 0.0685], ["S", 0.8277, 0.3454, 0.0041], ["S", 0.8302, 0.3489, 0.1344], ["W", 0.3283, 0.0133, 0.0688], ["S", 0.9952, 0.6802, 0.0032], ["S", 0.9951, 0.68, 0.1339], ["W", 0.1613, 0.1797, 0.0677], ["S", 0.8286, 0.8483, 0.0039], ["S", 0.8285, 0.8464, 0.1342], ["W", 0.3291, 0.5138, 0.0679], ["S", 0.9927, 0.1788, 0.0037], ["S", 0.9972, 0.1817, 0.134], ["W", 0.4943, 0.8465, 0.0701], ["S", 0.1615, 0.5135, 0.0032], ["S", 0.1633, 0.5138, 0.1331], ["W", 0.4962, 0.3467, 0.0672], ["S", 0.1619, 0.0132, 0.0029], ["S", 0.1614, 0.0146, 0.1335], ["W", 0.6621, 0.6803, 0.0685], ["S", 0.328, 0.347, 0.0021], ["S", 0.33, 0.3461, 0.1311], ["W", 0.8283, 0.0135, 0.0698], ["S", 0.4956, 0.6823, 0.0034], ["S", 0.4942, 0.6779, 0.134], ["W", 0.6613, 0.1808, 0.0704], ["S", 0.3297, 0.8472, 0.0039], ["S", 0.327, 0.8465, 0.1345], ["W", 0.8287, 0.5138, 0.0686], ["S", 0.4959, 0.1788, 0.0036], ["S", 0.4937, 0.1817, 0.1343], ["W", 0.9949, 0.8465, 0.0686], ["S", 0.6629, 0.5146, 0.0025], ["S", 0.6606, 0.5127, 0.1333], ["W", 0.9952, 0.3467, 0.0689], ["S", 0.6604, 0.0146, 0.0066], ["S", 0.6624, 0.014, 0.1357], ["Hf", 0.7285, 0.1393, 0.5297], ["O", 0.12, 0.3016, 0.456], ["O", 0.3441, 0.4271, 0.3497], ["Sc", 0.8745, 0.7546, 0.5538], ["Sc", 0.5718, 0.5031, 0.818], ["O", 0.7825, 0.5447, 0.521], ["O", 0.3297, 0.0049, 0.5672], ["O", 0.2894, 0.9177, 0.456], ["O", 0.3767, 0.0187, 0.6786], ["O", 0.3201, 0.9997, 0.8264], ["Sc", 0.6972, 0.0498, 0.3304], ["Sc", 0.9124, 0.5095, 0.4713], ["O", 0.361, 0.7087, 0.4387], ["O", 0.8489, 0.6212, 0.6258], ["O", 0.3753, 0.3628, 0.8527], ["Hf", 0.8466, 0.3996, 0.3097], ["O", 0.584, 0.5833, 0.7382], ["O", 0.9053, 0.343, 0.8201], ["O", 0.064, 0.0287, 0.6938], ["O", 0.7586, 0.2092, 0.2643], ["Sc", 0.1769, 0.6657, 0.3948], ["Sc", 0.7964, 0.2856, 0.6752], ["O", 0.4659, 0.3015, 0.4352], ["O", 0.5155, 0.3599, 0.5474], ["Sc", 0.1922, 0.4399, 0.2994], ["Sc", 0.4065, 0.1619, 0.5079], ["O", 0.8628, 0.3121, 0.4826], ["O", 0.7951, 0.106, 0.67], ["O", 0.6248, 0.3338, 0.3163], ["O", 0.5289, 0.6411, 0.8639], ["O", 0.4769, 0.6096, 0.5586], ["Hf", 0.1976, 0.0081, 0.6325], ["O", 0.5097, 0.0443, 0.3662], ["Hf", 0.1777, 0.2649, 0.692], ["O", 0.2261, 0.3918, 0.5514], ["Hf", 0.2765, 0.2919, 0.4142], ["O", 0.2121, 0.131, 0.4883], ["Sc", 0.9771, 0.1971, 0.8243], ["Sc", 0.5887, 0.2369, 0.3935], ["O", 0.123, 0.6, 0.4886], ["Hf", 0.7002, 0.2769, 0.8169], ["Sc", 0.6157, 0.8129, 0.5554], ["Hf", 0.9335, 0.9165, 0.7659], ["O", 0.6356, 0.9329, 0.4843], ["Sc", 0.1973, 0.8028, 0.5265], ["O", 0.2574, 0.3972, 0.2318], ["O", 0.2958, 0.5232, 0.7784], ["O", 0.7242, 0.7495, 0.4979], ["O", 0.9276, 0.7455, 0.7277], ["O", 0.916, 0.8785, 0.3933], ["Sc", 0.9554, 0.2844, 0.412], ["O", 0.061, 0.2141, 0.6242], ["O", 0.7713, 0.248, 0.3696], ["Sc", 0.3885, 0.4157, 0.5931], ["O", 0.7621, 0.4994, 0.4166], ["O", 0.1779, 0.7001, 0.7434], ["O", 0.6138, 0.1353, 0.8759], ["Sc", 0.3136, 0.5207, 0.8613], ["O", 0.0239, 0.4626, 0.2608], ["O", 0.8461, 0.0697, 0.4021], ["Sc", 0.0836, 0.1866, 0.5357], ["O", 0.1633, 0.7947, 0.6247], ["O", 0.8696, 0.0765, 0.5455], ["O", 0.0587, 0.7558, 0.3837], ["O", 0.6551, 0.1712, 0.7423], ["Sc", 0.749, 0.6849, 0.6821], ["O", 0.411, 0.5074, 0.4549], ["Sc", 0.4835, 0.2157, 0.7106], ["O", 0.7799, 0.8733, 0.7083], ["O", 0.0654, 0.2892, 0.7526], ["O", 0.0226, 0.7925, 0.4967], ["O", 0.7633, 0.9946, 0.9013], ["O", 0.8118, 0.0196, 0.7913], ["O", 0.7691, 0.2881, 0.5897], ["O", 0.3442, 0.7484, 0.5576], ["Sc", 0.1213, 0.9388, 0.43], ["O", 0.8173, 0.9882, 0.2941], ["Sc", 0.0267, 0.6628, 0.6844], ["O", 0.8491, 0.5834, 0.2981], ["O", 0.6433, 0.3595, 0.669], ["O", 0.2195, 0.6421, 0.8504], ["Sc", 0.6637, 0.9771, 0.7265], ["O", 0.569, 0.1361, 0.4777], ["Sc", 0.4293, 0.6241, 0.7197], ["O", 0.2836, 0.6342, 0.3353], ["Sc", 0.8966, 0.0143, 0.634], ["O", 0.0826, 0.077, 0.8176], ["O", 0.7387, 0.4771, 0.845], ["O", 0.4857, 0.8126, 0.68], ["Hf", 0.736, 0.865, 0.4277], ["O", 0.1776, 0.1036, 0.3753], ["O", 0.5849, 0.8529, 0.3766], ["Hf", 0.4028, 0.8883, 0.6242], ["O", 0.5881, 0.9869, 0.5863], ["Sc", 0.9795, 0.0625, 0.3407], ["Sc", 0.4793, 0.9315, 0.4341], ["O", 0.9599, 0.4617, 0.7049], ["Sc", 0.4433, 0.6292, 0.3797], ["O", 0.0331, 0.9643, 0.583], ["O", 0.7497, 0.7993, 0.6084], ["O", 0.0497, 0.2697, 0.3399], ["O", 0.5297, 0.2941, 0.793], ["O", 0.3291, 0.4633, 0.6674], ["O", 0.6551, 0.6583, 0.3928], ["Hf", 0.6683, 0.8446, 0.8447], ["O", 0.7989, 0.7795, 0.8229], ["Hf", 0.8492, 0.6707, 0.3678], ["O", 0.9948, 0.4826, 0.3836], ["Sc", 0.6092, 0.5194, 0.4683], ["O", 0.3123, 0.2182, 0.632], ["Hf", 0.2981, 0.1694, 0.8189], ["O", 0.1167, 0.343, 0.8824], ["Sc", 0.3109, 0.8144, 0.8048], ["Hf", 0.3021, 0.573, 0.5084], ["Sc", 0.7024, 0.4248, 0.5895], ["O", 0.5202, 0.8495, 0.7937], ["Sc", 0.0921, 0.4955, 0.775], ["O", 0.306, 0.217, 0.7401], ["H", 0.0493, 0.5395, 0.2353], ["H", 0.333, 0.3773, 0.2333], ["H", 0.8112, 0.1965, 0.235], ["H", 0.5966, 0.3993, 0.3042], ["H", 0.8263, 0.5516, 0.8592], ["H", 0.7158, 0.0471, 0.9096], ["H", 0.5115, 0.0808, 0.875], ["H", 0.0645, 0.3759, 0.9041]]}, "structure_after_r2scan": {"lattice_angstrom": [[10.97, 0.0, 0.0], [-5.485, 9.5, 0.0], [0.0, 0.0, 23.967]], "sites_fractional": [["W", 0.1131, 0.6555, 0.0635], ["S", 0.7806, 0.3209, 0.9982], ["S", 0.7784, 0.3218, 0.1293], ["W", 0.2796, 0.9877, 0.0634], ["S", 0.9463, 0.6545, 0.9976], ["S", 0.9457, 0.6544, 0.1289], ["W", 0.1135, 0.1543, 0.0638], ["S", 0.7789, 0.822, 0.9978], ["S", 0.7787, 0.8198, 0.1289], ["W", 0.2795, 0.4866, 0.0635], ["S", 0.9477, 0.1566, 1.0], ["S", 0.9468, 0.1545, 0.1301], ["W", 0.4452, 0.8205, 0.0633], ["S", 0.1118, 0.4879, 0.9991], ["S", 0.115, 0.4892, 0.1292], ["W", 0.4463, 0.3206, 0.0627], ["S", 0.1127, 0.9879, 0.9979], ["S", 0.1125, 0.9868, 0.129], ["W", 0.6123, 0.6541, 0.0629], ["S", 0.2791, 0.3199, 0.9975], ["S", 0.2804, 0.3198, 0.1282], ["W", 0.7795, 0.9877, 0.0642], ["S", 0.4445, 0.6533, 0.9976], ["S", 0.446, 0.6539, 0.1285], ["W", 0.6129, 0.1544, 0.0635], ["S", 0.2792, 0.8216, 0.9977], ["S", 0.2798, 0.8215, 0.1291], ["W", 0.7795, 0.4879, 0.0632], ["S", 0.4464, 0.1537, 0.9974], ["S", 0.4463, 0.1548, 0.1287], ["W", 0.9456, 0.8207, 0.0632], ["S", 0.6132, 0.4878, 0.9972], ["S", 0.6121, 0.4876, 0.1285], ["W", 0.9464, 0.3218, 0.0648], ["S", 0.6128, 0.987, 0.9986], ["S", 0.6118, 0.9871, 0.1292], ["Hf", 0.7452, 0.1405, 0.5303], ["O", 0.1766, 0.3929, 0.4437], ["O", 0.3687, 0.4358, 0.3488], ["Sc", 0.8847, 0.7585, 0.556], ["Sc", 0.5905, 0.5179, 0.822], ["O", 0.7983, 0.5492, 0.5223], ["O", 0.3328, 0.0048, 0.569], ["O", 0.3085, 0.9415, 0.4591], ["O", 0.3949, 0.0302, 0.6766], ["O", 0.3429, 0.0156, 0.8244], ["Sc", 0.6961, 0.0519, 0.3249], ["Sc", 0.9218, 0.5053, 0.4723], ["O", 0.3757, 0.7186, 0.4395], ["O", 0.8546, 0.622, 0.6283], ["O", 0.3873, 0.3781, 0.8485], ["Hf", 0.864, 0.4004, 0.31], ["O", 0.5915, 0.5876, 0.7416], ["O", 0.9132, 0.3431, 0.8224], ["O", 0.072, 0.0317, 0.6972], ["O", 0.7746, 0.2147, 0.2607], ["Sc", 0.1857, 0.6599, 0.3955], ["Sc", 0.8067, 0.2835, 0.6738], ["O", 0.4827, 0.3085, 0.4366], ["O", 0.5247, 0.3633, 0.5508], ["Sc", 0.2196, 0.4501, 0.2978], ["Sc", 0.4131, 0.1626, 0.5088], ["O", 0.8796, 0.3103, 0.4821], ["O", 0.7794, 0.094, 0.6681], ["O", 0.6437, 0.335, 0.3179], ["O", 0.5511, 0.6567, 0.8683], ["O", 0.4787, 0.6119, 0.5566], ["Hf", 0.2078, 0.0075, 0.638], ["O", 0.5218, 0.0524, 0.368], ["Hf", 0.1827, 0.2634, 0.6939], ["O", 0.2273, 0.3869, 0.5509], ["Hf", 0.2995, 0.3104, 0.4158], ["O", 0.2222, 0.1506, 0.4887], ["Sc", 0.9869, 0.1959, 0.8314], ["Sc", 0.6105, 0.2459, 0.3971], ["O", 0.1311, 0.6099, 0.4859], ["Hf", 0.7092, 0.2819, 0.8221], ["Sc", 0.6245, 0.8122, 0.5527], ["Hf", 0.9422, 0.9212, 0.7675], ["O", 0.656, 0.9425, 0.4826], ["Sc", 0.2095, 0.811, 0.5247], ["O", 0.3175, 0.4582, 0.2293], ["O", 0.3031, 0.5611, 0.7834], ["O", 0.7401, 0.7559, 0.497], ["O", 0.9284, 0.7464, 0.7302], ["O", 0.9337, 0.8805, 0.3886], ["Sc", 0.979, 0.2936, 0.4111], ["O", 0.0461, 0.2172, 0.6336], ["O", 0.7876, 0.2411, 0.3686], ["Sc", 0.3947, 0.4223, 0.5931], ["O", 0.7724, 0.497, 0.4176], ["O", 0.1579, 0.6951, 0.7581], ["O", 0.6131, 0.1379, 0.8789], ["Sc", 0.3354, 0.5466, 0.8661], ["O", 0.0457, 0.4718, 0.2626], ["O", 0.8973, 0.0833, 0.4134], ["Sc", 0.1006, 0.1723, 0.554], ["O", 0.1715, 0.799, 0.6328], ["O", 0.8826, 0.0746, 0.5503], ["O", 0.0767, 0.7601, 0.3875], ["O", 0.6688, 0.1755, 0.7473], ["Sc", 0.7534, 0.685, 0.6841], ["O", 0.4401, 0.5224, 0.4549], ["Sc", 0.5076, 0.2145, 0.717], ["O", 0.7855, 0.8746, 0.7093], ["O", 0.0847, 0.2945, 0.7575], ["O", 0.0376, 0.8133, 0.499], ["O", 0.821, 0.0397, 0.8946], ["O", 0.8274, 0.0257, 0.7901], ["O", 0.7795, 0.2898, 0.5891], ["O", 0.3377, 0.7421, 0.5597], ["Sc", 0.1342, 0.9502, 0.43], ["O", 0.8256, 0.9935, 0.299], ["Sc", 0.032, 0.6647, 0.6898], ["O", 0.8677, 0.5854, 0.299], ["O", 0.6554, 0.3558, 0.6703], ["O", 0.2865, 0.6967, 0.8737], ["Sc", 0.6668, 0.9765, 0.7303], ["O", 0.5845, 0.144, 0.4798], ["Sc", 0.4355, 0.6257, 0.7223], ["O", 0.3, 0.6372, 0.3364], ["Sc", 0.8916, 0.0084, 0.6384], ["O", 0.0968, 0.0833, 0.819], ["O", 0.7526, 0.4829, 0.8513], ["O", 0.4854, 0.8124, 0.6836], ["Hf", 0.7594, 0.8759, 0.4266], ["O", 0.1936, 0.1194, 0.3774], ["O", 0.605, 0.8646, 0.3775], ["Hf", 0.4108, 0.8873, 0.6234], ["O", 0.5923, 0.9804, 0.5831], ["Sc", 0.9976, 0.0721, 0.3412], ["Sc", 0.4944, 0.9395, 0.4356], ["O", 0.9731, 0.46, 0.7029], ["Sc", 0.4639, 0.6396, 0.3803], ["O", 0.0377, 0.9636, 0.5895], ["O", 0.7507, 0.7953, 0.6092], ["O", 0.0626, 0.2778, 0.3354], ["O", 0.5467, 0.3066, 0.7957], ["O", 0.3379, 0.4608, 0.6707], ["O", 0.6759, 0.6655, 0.3925], ["Hf", 0.6861, 0.8615, 0.8492], ["O", 0.8063, 0.7878, 0.8253], ["Hf", 0.8671, 0.6713, 0.3686], ["O", 0.9973, 0.4848, 0.3835], ["Sc", 0.628, 0.5273, 0.4683], ["O", 0.2793, 0.2108, 0.6185], ["Hf", 0.3133, 0.1809, 0.8172], ["O", 0.132, 0.3698, 0.8803], ["Sc", 0.3234, 0.8171, 0.8109], ["Hf", 0.3013, 0.564, 0.5038], ["Sc", 0.7117, 0.4263, 0.5908], ["O", 0.539, 0.8612, 0.798], ["Sc", 0.086, 0.4826, 0.7735], ["O", 0.3212, 0.2135, 0.7359], ["H", 0.0741, 0.5568, 0.2417], ["H", 0.395, 0.4407, 0.2288], ["H", 0.8353, 0.2021, 0.2352], ["H", 0.6121, 0.3979, 0.3055], ["H", 0.8382, 0.5547, 0.8681], ["H", 0.7787, 0.0776, 0.9192], ["H", 0.5117, 0.0797, 0.8719], ["H", 0.0767, 0.4032, 0.8994]]}, "definitions": "The barrier for holes is the channel's valence edge less the insulator's, and that for electrons is the insulator's conduction edge less the channel's. By our own rule, the glass's valence edge passes over one filled level for every 20 anions, which in oxides usually puts it 0.2 to 0.7 eV under the highest, and with nitrogen can put it further. Its conduction edge passes over up to as many empty levels that are spread over fewer than ten atoms.", "run_times": ["r²SCAN and HSE06 on the channel in our DFT code, 2 runs (3 to 12 atoms): 22 to 28 s each on 16 vCPUs (AMD EPYC, Intel Xeon).", "melt, quench and vibrations of the glass with PET-MAD, 6 runs (106 atoms): 2,144 to 2,496 s each on 4 vCPUs (AMD EPYC).", "r²SCAN relaxation of the glass in our DFT code, 6 runs (106 atoms): 123 to 432 s each on 16 vCPUs (AMD EPYC).", "levels of the glass in our DFT code, once with HSE06 and twice with dielectric-dependent PBE0, 6 runs (106 atoms): 331 to 593 s each on 16 vCPUs (AMD EPYC).", "melt and quench of the film with PET-MAD, 16 runs (126 atoms): 1,085 to 2,797 s each on 4 vCPUs (AMD EPYC, Intel Xeon).", "relaxation of the sheet on the film with PET-MAD and D3, 16 runs (162 atoms): 327 to 798 s each on 4 vCPUs (AMD EPYC, Intel Xeon).", "r²SCAN+rVV10 relaxation of the stack in our DFT code, 16 runs (162 atoms): 75 to 151 s each on 16 vCPUs (AMD EPYC, Intel Xeon)."]}